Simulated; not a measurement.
{"formula": "CsMnHfS3", "space_group": "Cmcm", "property": "magnetic ground state among collinear orders", "method": {"name": "r²SCAN", "program": "dft", "known_error": "On metals of V to Ni other than oxides and halides in our tests, it told rightly whether a magnet has a net moment or is an antiferromagnet in 82 of 96, made strong magnets' net moments 14% too large on average, and gave moments to 13 of 22 that have no magnetic order. Its competing phases and elements may have used any of our builds. Put on one zero, their energies agreed within 0.13 meV per atom in nine of ten, but about one magnetic run in fifty ended in another state."}, "notes": ["The moments are spins alone, and a site's is that within a sphere whose radius is about 0.4 of its atom's shortest bond.", "A label such as S1 counts that element's sites, in the structure's order.", "The values with spin–orbit coupling rest on a further run, with no atom moved and the spins started along c. All the others leave it out.", "Without a U, r²SCAN can turn an insulating sulfide or selenide with moments into a metal, as r²SCAN did GaV₄S₈ in our tests, though most such metals had no gap in HSE06 either.", "r²SCAN can give a metal moments that are too large, or that the real one lacks, and can choose the wrong order."], "caution": "Some of these results are doubtful; see the notes after them.", "values": {"magnetic_order": "ferromagnetic", "kind_of_order_is_decided_in_this_method": false, "net_moment_μB_per_formula_unit": 4.0, "magnetisation_T": 0.31, "site_moments_μB": {"Mn": 3.7, "Hf": -0.19, "S1": 0.07, "S2": 0.04}, "spin_polarisation_at_fermi_level_percent": -100, "whole_band_gap_of_the_insulating_spin_eV": 1.22, "with_spin_orbit": {"sizes_of_spin_moments_μB": {"Mn": 3.7, "Hf": 0.19}, "net_spin_moment_μB_per_formula_unit": 4.0}, "without_it_on_the_same_k_points": {"sizes_of_spin_moments_μB": {"Mn": 3.7, "Hf": 0.19}, "net_spin_moment_μB_per_formula_unit": 4.0}, "list_of_orders": [{"order": "parallel spins", "energy_meV_per_magnetic_atom": 0}, {"order": "spins opposed in none of the Mn–Mn pairs at 3.82 Å, none at 5.10 Å and all at 8.05 Å", "energy_meV_per_magnetic_atom": 0.1}, {"order": "spins opposed in all of the Mn–Mn pairs at 3.82 Å, all at 5.10 Å and half at 8.05 Å", "energy_meV_per_magnetic_atom": 32}, {"order": "spins opposed in none of the Mn–Mn pairs at 3.82 Å, half at 5.10 Å and none at 8.05 Å", "energy_meV_per_magnetic_atom": 94}]}, "structure": {"cell": {"a": 3.816, "b": 15.635, "c": 9.926}, "sites": [["Cs", "4c", 0, 0.2609, 0.25], ["Mn", "4c", 0, 0.5378, 0.25], ["Hf", "4a", 0, 0, 0], ["S", "4c", 0, 0.9481, 0.25], ["S", "8f", 0, 0.3897, 0.5456]], "relaxed_in": "r²SCAN", "starting_structure": "a calculated one from the Alexandria database"}, "ground_state": {"method": "r²SCAN", "program": "dft", "energy_above_hull_meV_per_atom": 42}, "notes_on_the_results": {"notes": ["By their coarse meshes of k-points, the list's energies can be several meV off.", "The polarisation is averaged over about 0.1 eV, and is negative since it favours the minority spin.", "The magnetic order is undecided, since the lowest states are too close to rank with confidence. One of them has opposed spins and no net moment, and the values are for another. The pairs that S bridges at over 140° are Hf–S–Hf at 4.96 Å (144°), all parallel.", "This is the lowest state found from ten collinear starts. The list's distances and energies, per Mn, are from rougher runs with fewer k-points, on the structure relaxed from parallel spins. With the full k-points, and relaxed only where that promised a gain, the best other state lies within 0.1 meV per Mn of it. The list leaves out further states, from +94 up.", "It is a half-metal, with its gap in the majority spin."]}}